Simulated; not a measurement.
{"fragment": "CH3CC", "formula": "C3H3", "face": "Cu(111)", "about": "Part of a network of reactions for the thermal atomic layer deposition of Cu on itself. The slab was cut from the crystal at rev-vdW-DF2's lattice (a = 3.608 Å), and is 6.2 Å thick, with its lowest 50% of atoms held. In rev-vdW-DF2's tests of this slab with Cl, CO and an adatom, a finer k-mesh than the energies' moved an energy of adsorption by up to 0.02 eV (1.4%), a wider cell (where the site was the same) by 0.03 eV (2.2%), and more held layers by 0.04 eV (3.0%), where the percentages are of those energies' mean size.", "method": "Plane-wave PAW DFT. rev-vdW-DF2 made the structures and vibrations, from starts that learned potentials proposed, and r²SCAN+rVV10, optB88-vdW and RPBE are single points on those structures. optB88-vdW is close kin to rev-vdW-DF2, so their agreement shows little, and RPBE has no dispersion, so it binds large fragments too weakly. A star marks what is adsorbed. Each fragment is alone in its cell on a clean face, where a film that grows is crowded and rough. Energies are electronic, with no zero-point energy unless they say so. The slab is Cu64, with its lowest 32 atoms held, in a cell of 0.90 nm² by 25 Å, with a dipole correction. Its k-mesh is 2×2 shifted for structures and 4×4 shifted for energies, which are extrapolated from a Gaussian smearing of 0.2 eV. Each energy had a search for lower electronic states. rev-vdW-DF2's also tested for a magnet, and the other methods have spin only where it found one. Free molecules and solids were relaxed in rev-vdW-DF2 too, in cells and meshes of their own, and each method has one cutoff for them and the slab. Atoms count as bonded within 1.22 times the sum of their covalent radii plus 0.1 Å, and hollows of different stacking aren't told apart. Wavenumbers are with the slab held still, so by the reduced mass the stretch of a bond to one of its atoms is too low, by up to about half where that atom is much the lighter.", "search": "The learned potential PET-MAD relaxed 112 starts, which were made by docking it at random sites. It then tried 64 changes to the lowest. Another learned potential relaxed 144 more starts. DFT relaxed 5 of the proposed structures.", "known_errors": ["Against 9 binding energies of H, O and small molecules on Ru, Rh and Ir, derived from measurements, the mean absolute error was 0.33 eV (29% of the mean size) in rev-vdW-DF2, 0.49 (43%) in r²SCAN+rVV10, 0.33 (29%) in optB88-vdW and 0.29 (25%) in RPBE. In rev-vdW-DF2, all of them were too strong. RPBE's error is mostly that of NH₃ and two alkanes, which it binds too weakly or not at all. In rev-vdW-DF2, 7 differences between them of over 0.2 eV (0.61 on average) were 25% off, and 100% had the right sign. So rev-vdW-DF2 missed our pass mark (0.2 eV and 25%, with differences under 50% off and 85% right in sign). Trends between faces are barely tested. No measured case had a halogen, a precursor or a large ligand, or was on Mo or a compound.", "A random 75 early fragments were searched again, about three times as hard and from another seed. In rev-vdW-DF2 that found a state over 0.1 eV lower (3% of a mean formation energy) in 6 of them, by at most 0.8 eV. The larger ones among them had had about 50 to 65 starts on PET-MAD, where later ones have 112."], "formation_energy_eV": {"reaction": "3 CH4(g) → CH3CC* + 4.5 H2(g)", "rev-vdW-DF2": 4.15, "r²SCAN+rVV10": 4.34, "optB88-vdW": 4.1, "RPBE": 4.96, "range": "0.86 eV, 20% of their mean size (0.24 eV without RPBE)", "signs": "agree"}, "in_rev-vdW-DF2": {"bonded": "C to 3 Cu; C to 1 Cu", "bonds_to_the_slab_Å": {"C1–Cu(s)": [1.99, 2.0, 2.08], "C2–Cu(s)": [2.34]}, "own_bonds_Å": {"C1–C2": 1.26, "C2–C3": 1.45, "C3–H4": 1.1, "C3–H5": 1.1, "C3–H6": 1.1}, "bader_charge_e": -0.42, "bader_charges_e": {"C1": -0.29, "C2": -0.36, "C3": 0.09, "H4": 0.05, "H5": 0.05, "H6": 0.05}, "work_function_eV": {"clean": 5.02, "with_it": 4.21}, "d_band_centre_of_the_bonded_atoms_when_clean_eV": -2.44, "largest_move_of_a_slab_atom_Å": 0.13, "wavenumbers_cm-1": "16i 53 101 203 218 228 325 381 935 994 1000 1351 1406 1411 1941 2930 2986 2996", "poses_and_their_eV_above_it_on_the_structures_mesh": [["C to 3 Cu; C to 1 Cu", 0.0], ["C to 3 Cu", 0.01]], "structure_Å": "C1 0.00 0.00 1.39; C2 -0.74 0.46 2.30; C3 -1.45 0.90 3.48; H4 -0.91 0.59 4.40; H5 -1.55 2.00 3.49; H6 -2.47 0.48 3.52; Cu(s) 0.00 -1.48 0.07; Cu(s) -1.39 0.81 0.07; Cu(s) 1.29 0.75 0.06"}, "run_times": ["a search for a fragment's poses with the learned potential PET-MAD (70 atoms): 587 s on 16 vCPUs (Intel Xeon).", "relaxations with a learned potential, and not DFT (70 atoms): 7 s on one shared H100.", "rev-vdW-DF2 relaxation of a slab, 6 runs (64 to 70 atoms): 33 to 442 s each on 16 vCPUs (AMD EPYC, Intel Xeon).", "rev-vdW-DF2 single point on a slab, with a search for lower electronic states, 4 runs (64 to 70 atoms): 22 to 346 s each on 16 vCPUs (AMD EPYC).", "r²SCAN+rVV10 single point on a slab, with a search for lower electronic states, 2 runs (64 to 70 atoms): 210 to 221 s each on 16 vCPUs (AMD EPYC).", "optB88-vdW single point on a slab, with a search for lower electronic states, 2 runs (64 to 70 atoms): 72 to 73 s each on 16 vCPUs (AMD EPYC, Intel Xeon).", "RPBE single point on a slab, with a search for lower electronic states, 2 runs (64 to 70 atoms): 50 to 77 s each on 16 vCPUs (AMD EPYC, Intel Xeon).", "rev-vdW-DF2 force constants of an adsorbate by finite differences in the DFT code (70 atoms): 597 s on 16 vCPUs (AMD EPYC)."]}